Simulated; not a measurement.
{"formula": "KYbS2", "space_group": "R-3m", "property": "orbital make-up of the electronic states", "method": {"name": "r²SCAN, with Löwdin's projections of the states", "program": "our DFT code", "known_error": "In our tests on 61 crystals, our DFT code and VASP agreed within 0.05 eV on a centre and 1 point on a share nine times in ten, but another choice of orbitals often changes a share by 10 to 60% of itself, and typically moves a centre by 0.1 eV, or by 0.3 for an early metal's d and 0.7 for a metal's p."}, "notes": ["Our DFT code projects the states on free atoms' orbitals, made orthogonal by Löwdin's method, and our own script averages over energy, so counts and shares are approximate.", "A shell's centre is the mean energy of the middle 80% of its filled states, over all its element's atoms, and its marks are the means around their 10% and 90% points. Its count includes its share of the bonds, so a formally empty shell has one too.", "Energies are from the Fermi level, and states are counted down to −12 eV, or −17 for K 3p, Yb 5d and S 3p. A shell may have gaps between its marks, so its centre is a mean and needn't be a level. Weight in a distant band can pull a mark far out, and the centre too.", "Densities of states are of both spins, and are converged to about 5%, except beside narrow peaks and in dips. Those at the Fermi level are averaged over about 0.1 eV, so beside a steep edge they take in its tail.", "The empty d shell of K isn't projected on, though those of Ca, Sr and Ba are. So the other atoms' figures take in part of that weight, and can read up to about a fifth higher than they would beside one of those three.", "The rest of the states lies in shells that aren't named, such as most elements' outer s, or in no orbital, as between the atoms. Most metals' empty p shells aren't projected on, so their neighbours' counts and shares take in part of that weight.", "The d shell of Yb is wide enough to take in part of the neighbours' states, so its weight in the filled states and at the Fermi level can be too high.", "These states are calculated without spin–orbit coupling, which would split Yb 4f.", "The remaining notes are on the crystal's structure and ground state.", "r²SCAN binds trivalent Yb too weakly, by about 0.6 eV for each Yb atom beyond its usual error, and divalent YbCl₂ by 0.4, in our tests against measurement. It also puts Yb's filled 4f levels too high, which narrows the gap of a compound of divalent Yb or closes it.", "r²SCAN can give a metal moments that are too large, or that the real one lacks, and can choose the wrong order."], "caution": "The crystal's structure or ground state is in some doubt; see the notes after the results.", "values": {"filled_shells": {"K 3p": {"electrons_per_atom": 6.0, "centre_eV": -13.1, "lower_mark_eV": -13.3, "upper_mark_eV": -12.8}, "Yb 5d": {"electrons_per_atom": 1.9, "centre_eV": null, "lower_mark_eV": null, "upper_mark_eV": -1.3}, "Yb 4f": {"electrons_per_atom": 13.2, "centre_eV": -1.75, "lower_mark_eV": -2.5, "upper_mark_eV": -0.9}, "S 3p": {"electrons_per_atom": 4.9, "centre_eV": -1.67, "lower_mark_eV": -2.8, "upper_mark_eV": -0.7}}, "states_at_the_fermi_level_per_eV_per_atom": 0.48, "mean_states_per_eV_per_atom_in_ranges_from_the_fermi_level": {"−1.5 to 0 eV": 1.36, "−0.3 to 0 eV": 0.25, "0 to 0.3 eV": 0.82, "0 to 1.5 eV": 0.17}, "shares_at_the_fermi_level_percent": {"Yb 4f": 72, "S 3p": 26, "the rest": 1}, "states_at_the_fermi_level_per_eV_per_atom_of_its_element": {"Yb 5d": 0.008, "Yb 4f": 1.37, "S 3p": 0.25}}, "structure": {"cell": {"a": 4.018, "c": 21.696}, "sites": [["K", "3a", 0, 0, 0], ["Yb", "3b", 0, 0, 0.5], ["S", "6c", 0, 0, 0.2327]], "relaxed_in": "r²SCAN", "starting_structure": "a measured one from the Crystallography Open Database"}, "ground_state": {"method": "r²SCAN", "program": "our DFT code", "energy_above_hull_meV_per_atom": 0, "magnetic_order": "antiferromagnetic"}, "notes_on_the_results": {"notes": ["Part of Yb 5d lies far down, among the s bands, which pull its lower mark down to −11.5 eV, and can pull its centre too, which comes out at −4.16 eV, so neither is given as a value.", "Within 1.5 eV of the Fermi level the density of states, per eV and atom and averaged over about 0.1 eV, is highest (3.15) at −1.05 eV. It stays above half of that from −1.28 to −0.73 eV. Within 1.5 eV of the Fermi level it is lowest (0.000) at the upper end of that range.", "The remaining notes are on the crystal's structure and ground state.", "With an open 4f shell on Yb, the crystal may really have a gap: in our tests r²SCAN left none in NaYbS₂, to which HSE06 gave 2.2 eV."]}, "run_times": {"this_property": ["Our DFT code, r²SCAN single point with density of states (16 atoms, 150 k-points, 720-point k-mesh for the density of states, spin-polarised): 1.9 min on 16 vCPUs (AMD EPYC)."]}}